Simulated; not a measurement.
{"formula": "CuGaTeS", "space_group": "I2_12_12_1", "property": "surface energy and band edges", "of": {"face": "(1 0 1)", "terminations": ["half a plane of Cu, with Te at 0.40 Å beneath it as cut", "half a plane of Cu, with S at 0.76 Å beneath it as cut"]}, "method": {"name": "r²SCAN on a slab", "program": "dft"}, "notes": ["The cut leaves half of one plane on each side, and a face that ends in a whole plane can have very different values.", "The cut breaks 5.6 Cu–Te (2.57 Å), 2.8 Cu–S (2.33 Å) and 2.8 Ga–S (2.36 Å) bonds per nm², for the two new faces together.", "The slab's two sides differ, so its energy and stress are their means, and any pair of numbers is in the order of the terminations.", "The slab is bare and stoichiometric. A learned potential (PET-OMat) chose its cut.", "The values leave out spin–orbit coupling.", "The remaining notes are on the crystal's structure and ground state.", "r²SCAN puts Cu's and Ag's filled d levels too high, so such a compound's gap is typically 0.6 to 1.1 eV too narrow, and can close."], "caution": "Some of these results are doubtful; see the notes after them.", "values": {"mean_surface_energy_J_per_m2": null, "ionisation_energy_eV": null, "electron_affinity_eV": null}, "structure": {"cell": {"a": 5.652, "b": 5.713, "c": 11.261}, "sites": [["Cu", "4c", 0, 0.25, 0.0992], ["Ga", "4c", 0, 0.25, 0.6142], ["Te", "4a", 0.2303, 0, 0.25], ["S", "4b", 0.25, 0.5079, 0]], "relaxed_in": "r²SCAN", "starting_structure": "a calculated one from the Open Quantum Materials Database", "slab": {"atoms": 64, "thickness_A": 20.2, "surface_cell": {"a": 6.92, "b": 10.64, "gamma": 101.9}}}, "ground_state": {"method": "r²SCAN", "program": "dft", "energy_above_hull_meV_per_atom": 66, "magnetic_order": "none"}, "notes_on_the_results": {"notes": ["As cut, the slab has an electric field inside, from a polar cut or from charge that passes between its sides, and it wasn't relaxed. Another termination of this face needn't have one. Such a field tilts a slab's levels, and makes its energy depend on its thickness. So its figures are unreliable, and none is given as a value."], "on_the_method": {"known_error": "None applies, since it gives no value."}}, "run_times": {"this_property": ["The learned potential PET-OMat, first guess at the structure, which DFT may not use (8 atoms): 9 s on 4 vCPUs (Intel Xeon).", "The learned potential PET-OMat, screening and relaxations of candidate slabs, 3 runs (at most 128 atoms): from 48 s (1 face) to 4.7 min (14 faces) on 16 vCPUs, summing to 6.6 min.", "r²SCAN single point, 15 runs: from 16 s (24 atoms, 25 k-points, cell with vacuum) to 4.5 min (64 atoms, 48 k-points, cell with vacuum) on 16 vCPUs (AMD EPYC), summing to 15 min.", "r²SCAN single point, 6 runs: from 17 s (8 atoms, 175 k-points) to 32 s (24 atoms, 9 k-points, cell with vacuum) on 4 vCPUs (AMD EPYC), summing to 2.5 min.", "r²SCAN relaxation in a fixed cell, 6 runs (16 k-points, cell with vacuum): from 26 s (24 atoms, 6 steps) to 50 s (40 atoms, 6 steps) on 16 vCPUs (AMD EPYC), summing to 3.4 min.", "r²SCAN single point with band energies, 3 runs (25 k-points, cell with vacuum): from 50 s (32 atoms, bands at 29 k-points) to 77 s (40 atoms, bands at 20 k-points) on 16 vCPUs (AMD EPYC), summing to 3.3 min.", "r²SCAN single point with band energies, 2 runs (8 atoms, bands at 1 k-point): 10 s (75 k-points) and 12 s (5×5×5 k-mesh) on 4 vCPUs (AMD EPYC).", "HSE06 single point with band energies (8 atoms, 75 k-points, bands at 2 k-points): 25 s on 16 vCPUs (AMD EPYC).", "HSE06 single point, 3 runs (24 atoms, 9 k-points, cell with vacuum): 63 to 68 s each on 16 vCPUs (AMD EPYC), summing to 3.2 min.", "Together these used 8.6 vCPU-hours.", "These runs were for 4 cuts of its faces together."]}}